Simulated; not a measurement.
{"formula": "La3NbO7", "space_group": "Pnma", "property": "Seebeck coefficient against doping and temperature", "of": {"carriers": "holes"}, "method": {"name": "Boltzmann equation at a constant relaxation time, on HSE06's bands with spin–orbit coupling, as our own script fitted them to its levels and r²SCAN's", "program": "The DFT code and BoltzTraP2 26.3.1", "known_error": "In our only tests with gaps over 1 eV in r²SCAN, on three oxides and TiCoSb, whose gaps reach 2.2 eV, it fell short of all 14 measured coefficients, typically by a third. Our checks add no k-points between the lines that a note describes, so a value can occasionally be off by several times what they show, above all where many bands cross near an edge, as in a supercell."}, "notes": ["Each mass is that of one parabolic band with as many holes and the same conductivity or Seebeck coefficient.", "The values without an axis are for grains of all orientations side by side.", "While one sign of carrier conducts, the coefficient depends on how the relaxation time changes with energy, and not on its length. The second set of values has scattering in proportion to the density of states, which in doped crystals missed measurements by more, nearly always falling short, and sometimes had the wrong sign.", "The highest power factor is sought among the dopings of 10¹⁷ to 10²¹ per cm³ that give the coefficient the carriers' own sign, and leave the Fermi level within 0.5 eV of the gap.", "Doping only moves the Fermi level in the static crystal's bands, which is crude at 10²¹ per cm³. Phonon drag and polarons are left out, and whether the crystal can be so doped or so heated isn't calculated.", "The remaining notes are on the crystal's structure and ground state.", "In a wide-gap oxide of Ti, V, Nb, Ta, Mo or W, the gap in r²SCAN is typically 0 to 15% below the measured edge of absorption, by our tests."], "values": {"net_doping_per_cm3": [1e+18, 1e+19, 1e+20, 1e+21], "seebeck_coefficient_microvolt_per_K": {"300 K": [640, 442, 247, 84], "600 K": [718, 520, 322, 134], "900 K": [760, 561, 363, 169]}, "seebeck_coefficient_with_scattering_by_density_of_states_microvolt_per_K": {"300 K": [598, 400, 204, 35], "600 K": [668, 470, 272, 83], "900 K": [713, 514, 316, 121]}, "seebeck_coefficient_by_axis_microvolt_per_K": {"a": {"300 K": [651, 453, 257, 89], "600 K": [724, 526, 328, 137], "900 K": [765, 566, 368, 173]}, "b": {"300 K": [665, 467, 273, null], "600 K": [749, 551, 353, null], "900 K": [784, 586, 388, null]}, "c": {"300 K": [628, 429, 234, 64], "600 K": [698, 500, 302, 112], "900 K": [740, 541, 343, 148]}}, "conductivity_over_relaxation_time_1e18_per_ohm_m_s": {"300 K": [0.011, 0.11, 1.1, 9.5], "600 K": [0.0089, 0.089, 0.87, 7.4], "900 K": [0.0064, 0.064, 0.63, 5.4]}, "conductivity_over_relaxation_time_by_axis_1e18_per_ohm_m_s": {"a": {"300 K": [0.0034, 0.034, 0.35, 3.2], "600 K": [0.0029, 0.029, 0.29, 2.5], "900 K": [0.0022, 0.021, 0.21, 1.8]}, "b": {"300 K": [0.0089, 0.089, 0.91, null], "600 K": [0.0089, 0.089, 0.89, null], "900 K": [0.0073, 0.073, 0.73, null]}, "c": {"300 K": [0.022, 0.21, 2.1, 15], "600 K": [0.015, 0.15, 1.4, 11], "900 K": [0.0097, 0.097, 0.95, 7.6]}}, "fermi_level_below_the_valence_band_top_eV": {"300 K": [-0.13, -0.07, -0.01, 0.1], "600 K": [-0.32, -0.2, -0.08, 0.07], "900 K": [-0.54, -0.36, -0.18, 0.02]}, "conductivity_mass_in_electron_masses": {"300 K": [2.5, 2.5, 2.5, 3.0], "600 K": [3.2, 3.2, 3.2, 3.8], "900 K": [4.4, 4.4, 4.5, 5.2]}, "seebeck_mass_in_electron_masses": {"300 K": [3.1, 3.1, 3.1, 2.9], "600 K": [2.8, 2.8, 2.8, 2.6], "900 K": [2.6, 2.6, 2.6, 2.4]}, "highest_power_factor_over_relaxation_time_1e10_W_per_m_K2_s": {"300 K": 8.3, "600 K": 14, "900 K": 16}, "doping_at_that_power_factor_per_cm3": {"300 K": 3e+20, "600 K": 6e+20, "900 K": 8e+20}, "seebeck_coefficient_at_that_power_factor_microvolt_per_K": {"300 K": 154, "600 K": 179, "900 K": 191}, "gap_of_these_bands_eV": 4.47}, "structure": {"cell": {"a": 7.763, "b": 11.172, "c": 7.681}, "sites": [["La", "4c", 0.0077, 0.25, 0.2191], ["La", "8d", 0.2491, 0.524, 0.0488], ["Nb", "4c", 0.506, 0.25, 0.752], ["O", "4c", 0.246, 0.25, 0.6804], ["O", "8d", 0.0332, 0.1291, 0.9472], ["O", "8d", 0.0399, 0.6189, 0.4108], ["O", "8d", 0.2534, 0.1187, 0.2745]], "relaxed_in": "r²SCAN", "starting_structure": "a measured one from the Crystallography Open Database"}, "ground_state": {"method": "r²SCAN", "program": "dft", "energy_above_hull_meV_per_atom": 0, "magnetic_order": "none"}, "notes_on_the_results": {"notes": ["The bands are r²SCAN's, corrected by a fit to HSE06's own levels at 35 k-points. Near the edges the fit misses a point that is left out of it by about 2 meV, on average.", "The bands have a gap of 4.47 eV, against a gap of 3.45 eV in r²SCAN with spin–orbit coupling. HSE06 places f bands only roughly, so these results would be unreliable if the narrow f bands of La lay near a band edge, which this calculation doesn't tell.", "Within 0.3 eV of their top, the valence bands have maxima at Γ (one valley), at the zone-boundary point k = (0.5, 0.5, 0) (one valley, 0.22 eV lower) and at the zone-boundary point k = (0.5, 0, 0.5) (one valley, shared by 2 bands, 0.26 eV lower). Here k is in the reciprocal axes of the conventional cell. Valleys with a barrier of under 15 meV between them count as one. Where two bands cross, the interpolation can make the crossing look like a valley.", "The sums count the calculated bands' states within 1.2 eV of the band edges, with BoltzTraP2's limit on the Fermi function's argument (fd._FD_XMAX) set to 60. For the second set, our script finds the mean squared velocity at each energy in bins of 0.005 meV, on up to eight randomly shifted k-meshes.", "BoltzTraP2 interpolated the bands from 235 k-points that symmetry leaves distinct, and misses further points near the edges by about 1 meV. The crystal's lattice planes lie up to 11.2 Å apart, so each k-point near a band edge was put on a line of 12 across the zone, at right angles to those planes. As a check, the sums were repeated with lines of half as many, and with a Fourier series that is smoother from one line to the next, each time with other random shifts. That changes the given tables of Seebeck coefficients and conductivities by 5% or less, with a coefficient's size taken as at least 86 μV/K and at most 500. Any that it changes by over 5%, or doesn't give, is null, as is an axis's coefficient wherever its conductivity is. So is any mass or power factor that rests on one, or itself changes by over 10%, or whose best doping isn't settled."]}, "run_times": {"this_property": ["r²SCAN+SOC single point with band energies, 6 runs (44 atoms, 18 k-points): from 52 s (bands at 9 k-points) to 2.1 min (bands at 33 k-points) on 16 vCPUs (AMD EPYC), summing to 10 min.", "Gaussian-process model of a hybrid's correction to the bands, 3 runs: 2 s each on 4 vCPUs (AMD EPYC), summing to 6 s.", "HSE06+SOC single point with band energies, 5 runs (44 atoms, 8 k-points, bands at 6 k-points, light settings): 12 to 14 min each on 8 vCPUs (AMD EPYC), summing to 65 min.", "r²SCAN+SOC single point with band energies, 4 runs (44 atoms, 18 k-points): from 3.4 min to 5.2 min (both of those: bands at 36 k-points) on 16 vCPUs (Intel Xeon), summing to 17 min.", "BoltzTraP2, band interpolation and Boltzmann transport, 3 runs (44 atoms, 44 bands): from 32 s (235 irreducible k-points) to 33 s (139 irreducible k-points) on 4 vCPUs (AMD EPYC), summing to 97 s.", "BoltzTraP2, band interpolation and search for valleys (44 atoms, 44 bands, 96 irreducible k-points): 3 s on 4 vCPUs (AMD EPYC).", "Together these used 16 vCPU-hours."]}}